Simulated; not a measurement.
{"formula": "RuCuAl2", "space_group": "P4/mmm", "property": "optical response and colour of a metal", "method": {"name": "r²SCAN", "program": "dft", "known_error": "In our tests on 21 metals, its reflectance near 633 nm missed the measured one by 4 percentage points in the median, but by 19 to 28 in copper, TiN and AuAl₂, and in an earlier test by 38 in VN."}, "notes": ["The spectrum is that of independent particles, without local fields or spin–orbit coupling. The free electrons' damping isn't calculated, but taken as 0.1 eV. The transitions between bands are smeared by 0.1 eV, and their lifetimes, which would smooth peaks and dips, are left out.", "A reflectance is a flat surface's at normal incidence, and the colour is that of its mirror reflection in daylight. They and ε are means over polarisations. The film is free-standing and has that mean ε, and the sunlight is AM1.5G. The sphere is far smaller than the wavelength, and a value for a range is a mean over photon energy. The dip is the lowest clear local minimum from 390 to 750 nm, and its place is only rough.", "r²SCAN puts the filled d bands of Cu too high, so any transitions from them begin too low, in a true metal by some tenths of an eV.", "The lowest plasmon is taken as the first energy at which ε₁ rises through zero with an ε₂ under 2, or under 5 if that zero is sharp. The strongest peak of energy loss can lie far higher. Over 8 eV ε₁ often grazes zero, so the plasmon can be many eV wide, and another zero could have counted. Its energy hasn't been tested against measurement."], "values": {"unscreened_plasma_energy_of_free_electrons_eV": 5.99, "least_unscreened_plasma_energy_over_polarisations_eV": 5.32, "polarisation_of_plasmon_and_onset": "across c", "lowest_plasmon_eV": 19.38, "interband_onset_eV": null, "reflectance_percent": {"450 nm": 29, "550 nm": 51, "633 nm": 55, "650 nm": 56}, "permittivity_at_633_nm": {"ε1": -4.6, "ε2": 10}, "dip_in_reflectance": {"wavelength_nm": 450, "reflectance_percent": 29}, "interband_ε2": {"0.5 eV": 54, "0.75 eV": 25, "1 eV": 21, "1.25 eV": 17, "1.5 eV": 14, "2 eV": 9.7, "3 eV": 7.6, "5 eV": 6.8}, "plasmonic_quality_−ε1/ε2_at_633_nm": 0.45, "colour_CIELAB": {"L*": 76, "a*": -1, "b*": 23, "C*": 23}, "sunlight_absorbed_by_an_opaque_piece_percent": 40, "daylight_through_a_10_nm_film_percent": 45, "width_of_hyperbolic_range_eV": 0.0, "absorption_of_a_small_sphere_in_water_um2_per_um3": {"400 to 700 nm": 24, "700 to 1350 nm": 6.9}, "mean_interband_ε2_from_800_to_2500_nm": 24}, "structure": {"cell": {"a": 4.152, "c": 3.023}, "sites": [["Ru", "1a", 0, 0, 0], ["Cu", "1c", 0.5, 0.5, 0], ["Al", "2e", 0, 0.5, 0.5]], "relaxed_in": "r²SCAN", "starting_structure": "a calculated one from the Alexandria database"}, "ground_state": {"method": "r²SCAN", "program": "dft", "energy_above_hull_meV_per_atom": 35, "magnetic_order": "none"}, "notes_on_the_results": {"notes": ["The free electrons' plasma energy is 5.99 eV (6.3 across c and 5.3 along c). The plasmon is given for light polarised across c, where the crystal conducts best. That polarisation's ε₁ first rises through zero at 2.66 eV, but with an ε₂ of 5.3 that is too damped to count as a plasmon. The lowest zero that is sharp, or has little loss, is the plasmon at 19.38 eV.", "Up to 8 eV, the mean ε₂ of the transitions between bands has local peaks of 54 at 0.5 eV, 11 at 3.8 eV and 14 at 5.8 eV. For light polarised across c, the ε₂ of the transitions between bands is already over 1 at 0.3 eV, the lowest energy that is looked at, so no onset is given. A clear window, in which it stays under 1 just above the plasmon, is looked for only where the plasmon lies under 5 eV.", "At 633 nm, by axis, ε is −8.0 + 10i across c and 2.1 + 10i along c. Depending on the polarisation, it reflects 63% across c and 39% along c, a contrast of 24 points.", "Between 0.5 and 5 eV, a small sphere of it in water absorbs with its most prominent peak at 2.44 eV, where its cross-section for each volume is 37 μm² per μm³ and ε is −3.0 + 5.8i for the polarisation that absorbs most. The sphere's plasmon needs ε₁ near −3.5 and a small ε₂.", "From 1.69 eV to 2.66 eV, ε₁ is negative for one polarisation and positive for another, and that is the widest of several such stretches. But to count as hyperbolic it has to be larger in size than ε₂ in both, and no such range is 0.05 eV wide. Within that stretch it comes nearest at 2.46 eV, where ε is −2.7 + 5.7i across c and 2.9 + 5.7i along c."]}, "run_times": {"this_property": ["r²SCAN single point with independent-particle optics (4 atoms, 1,134 k-points, 567-point k-mesh for the optics, 45 bands, k·p interpolation between the k-points): 32 s on 4 vCPUs (Intel Xeon)."]}}